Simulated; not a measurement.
{"formula": "RbCoAsF6", "space_group": "P1", "property": "refractive index and optical absorption", "method": {"name": "r²SCAN+U by independent particles, moved to HSE06's gap, without excitons, local fields, phonons or spin–orbit coupling", "program": "dft", "known_error": "We have no test on magnets, and in our tests on 54 other crystals with direct gaps over 1.2 eV, it missed the refractive index measured below the gap by 3% on average."}, "notes": ["In a magnet one shift for all transitions is crude, and those within an ion's own shell, which colour many such crystals, are missing.", "The onsets share the error of HSE06's gap. In our tests on 44 magnetic insulators of 3d metals, HSE06 missed the measured gap, mostly an edge of absorption, by 0.7 eV on average, and was usually too wide.", "Coordinates of k are in the reciprocal axes of the conventional cell.", "The remaining notes are on the crystal's structure and ground state.", "In our tests on five chlorides and bromides, the gap in r²SCAN with a U was up to 1.5 eV too narrow. We have tested no fluoride, whose gap may be several eV too narrow.", "r²SCAN+U can choose the wrong magnetic order, or give one to a crystal that really has none.", "With a U, an order of the d orbitals can distort a crystal far more than it really does."], "caution": "The crystal's structure or ground state is in some doubt; see the notes after the results.", "values": {"refractive_index_at_long_wavelengths": 1.49, "electronic_permittivity": 2.21, "refractive_index_at_589_nm": 1.5, "refractive_index_at_589_nm_by_polarisation": {"at 26° from b": 1.49, "at 28° from c": 1.49, "at 26° from a": 1.52}, "birefringence_at_long_wavelengths": 0.034, "birefringence_at_589_nm": 0.037, "abbe_number": 52, "onset_of_direct_absorption_at_1_per_μm_eV": 5.66, "onset_above_band_gap_eV": 0.65, "onset_of_direct_absorption_at_10_per_μm_eV": 6.85, "direct_absorption_at_589_nm_per_μm": 0, "efficiency_of_an_ideal_solar_cell_0.5_μm_thick_by_direct_absorption_percent": 0.0}, "structure": {"cell": {"a": 5.908, "b": 5.986, "c": 9.157, "alpha": 93.29, "beta": 83.11, "gamma": 97.08}, "sites": [["Rb", "1a", 0, 0, 0], ["Rb", "1a", 0.518, 0.9933, 0.4386], ["Co", "1a", 0.5247, 0.439, 0.1165], ["Co", "1a", 0.9888, 0.5776, 0.6549], ["As", "1a", 0.4399, 0.5325, 0.786], ["As", "1a", 0.9887, 0.5472, 0.3272], ["F", "1a", 0.1324, 0.3885, 0.8064], ["F", "1a", 0.1595, 0.7811, 0.2485], ["F", "1a", 0.1947, 0.3668, 0.1789], ["F", "1a", 0.2131, 0.5188, 0.4477], ["F", "1a", 0.2574, 0.7876, 0.7094], ["F", "1a", 0.375, 0.6774, 0.957], ["F", "1a", 0.5064, 0.3081, 0.9053], ["F", "1a", 0.6675, 0.206, 0.1829], ["F", "1a", 0.709, 0.6927, 0.194], ["F", "1a", 0.7685, 0.6839, 0.8188], ["F", "1a", 0.7916, 0.3319, 0.5779], ["F", "1a", 0.8951, 0.7579, 0.4845]], "relaxed_in": "r²SCAN+U (U = 2.3 eV on Co)", "starting_structure": "a calculated one from the Alexandria database"}, "ground_state": {"method": "r²SCAN+U", "program": "dft", "energy_above_hull_meV_per_atom": 114, "magnetic_order": "ferromagnetic", "kind_of_order_is_decided_in_this_method": false}, "notes_on_the_results": {"notes": ["Every transition is moved up by 1.21 eV, which makes the least direct gap 5.03 eV, as in HSE06. That is also its band gap, to within 0.02 eV.", "The transition across r²SCAN+U's least direct gap, at the zone-boundary point k = (0.5, −0.5, 0.5), is forbidden or nearly so: its Kane energy 2|p|²/m is under 0.01 eV. The first transition at that point whose mean Kane energy is 1 eV or more lies 2.21 eV higher.", "Direct absorption that is under 1 per μm, but can still matter in a thick piece, begins at the least direct gap of 5.03 eV.", "Some polarisation reaches 1 per μm at 5.38 eV, and at 5.94 eV all of them do, a spread of 0.57 eV. The first polarisation lies at 32° from a and the last at 24° from c, 85° apart. In between, the strongest absorption falls back to 0.25 per μm, at 5.51 eV.", "Up to 12 eV, the mean ε₂, smoothed by 0.1 eV, has peaks of 1.7 at 7.9 eV, 1.9 at 8.6 eV, 1.4 at 10.0 eV and 1.4 at 11.1 eV.", "The remaining notes are on the crystal's structure and ground state.", "The crystal's relaxation began in space group P1 with 9 atoms in the primitive cell, and didn't keep that symmetry.", "The magnetic order is undecided, since the lowest states are too close to rank with confidence."]}, "run_times": {"this_property": ["HSE06 single point with band energies (18 atoms, 18 k-points, bands at 6 k-points, spin-polarised): 39 s on 16 vCPUs (AMD EPYC).", "r²SCAN+U single point with independent-particle optics (18 atoms, 140 k-points, 160 bands, k·p interpolation between the k-points, spin-polarised): 83 s on 16 vCPUs (AMD EPYC).", "r²SCAN+U single point with independent-particle optics (18 atoms, 140 k-points, 1 k-point for the optics, 45 empty bands, spin-polarised): 2.0 min on 16 vCPUs (AMD EPYC).", "Together these used 65 vCPU-minutes."]}}